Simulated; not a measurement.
{"formula": "MnB4", "space_group": "Pnnm", "property": "dilute substitutional solute", "of": {"solute": "Cu"}, "method": {"name": "r²SCAN supercell, relaxed in a fixed cell and corrected for its strain", "program": "dft", "known_error": "In pure non-magnetic metals, plain r²SCAN missed 22 measured heats of solution by 0.13 eV on average and up to 0.5, 32 changes of volume by 0.6 Å³ and up to 3.8, with transition metals' the worst, and 18 bindings with a vacancy by 0.07 eV and up to 0.2, and all three heats at saturation were 0.3 to 0.7 eV too high; no compound was checked; no magnet was checked in this functional."}, "notes": ["One atom of Cu took the place of one of B or Mn in an antiferromagnetic supercell of 80 atoms that repeats every 9.2 Å, and the atoms were relaxed in the fixed cell. Each of three unlike sites was calculated.", "An element's sites are numbered in the order in which the structure lists them.", "The remaining notes are on the crystal's structure and ground state.", "r²SCAN can give a metal moments that are too large, or that the real one lacks, and can choose the wrong order."], "caution": "Some of these results are doubtful; see the notes after them.", "structure": {"cell": {"a": 4.594, "b": 5.336, "c": 2.938}, "sites": [["Mn", "2a", 0, 0, 0], ["B", "4g", 0.1666, 0.3691, 0], ["B", "4g", 0.2345, 0.6835, 0]], "relaxed_in": "r²SCAN", "starting_structure": "a calculated one from the Materials Project"}, "values": {"replaces": "B", "site": ["B", "4g", 0.1666, 0.3691, 0], "heat_of_solution_from_its_element_eV": 2.45, "chemical_potential_of_the_replaced_atom_for_that_heat_from_its_element_eV": -0.09, "heat_of_solution_at_saturation_eV": 2.45, "change_of_volume_Å3_per_solute_atom": 7.0}, "ground_state": {"method": "r²SCAN", "program": "dft", "energy_above_hull_meV_per_atom": 0, "magnetic_order": "antiferromagnetic"}, "notes_on_the_results": {"notes": ["Those differ slightly, which adds to the error of any difference between the runs, and can by itself fail a check.", "Its heat of solution on B1 is 2.45 eV, counted from fcc Cu (space group Fm-3m). That is for the growth of the host that favours the solute most, with a chemical potential, counted from the element at 0 K, of −0.09 eV for B, in equilibrium with solid MnB₂ from the Materials Project. The heat would be 2.55 eV on B2 and 2.80 eV on Mn, in the growth that favours each. So those differences needn't be site preferences. The Cu prefers the site of B1 to that of Mn by 0.69 eV where the host is grown poorest in B, and the site of B1 to that of Mn by 0.27 eV where it is poorest in Mn. None of the compounds of Cu that were calculated would form first in that growth, so the heat at saturation is the same. The higher the heat at saturation, the less dissolves.", "With the Cu on B1, relaxing moves the nearest atoms: 4 B by 0.11 Å outwards on average. The Cu ends 0.04 Å off the site, and as nearest neighbours has 5 B at 1.82 to 2.08 Å. By the cell's stress and the host's bulk modulus, each atom of Cu would swell the crystal by 7.0 Å³, or 97% of a mean atom's volume. For the fixed cell's strain, 0.05 eV has been taken off its energy there. For a large misfit, larger cells changed the heats by up to 0.2 eV in our three tests, and may change them by more. The Cu itself has next to no moment. The cell has a net moment of 2.49 μB.", "On B2 the Cu would change the volume by +6.4 Å³, and has 4 B at 1.89 to 2.09 Å and 1 Mn at 2.22 Å. On Mn it would change the volume by +1.8 Å³, and has 12 B at 2.00 to 2.29 Å.", "No site between the atoms was calculated. Each cell was relaxed again after the Cu had been pushed 0.3 Å off its place, so that no symmetry could hold it. That gained no more than 0.02 eV. A lower form may still have been missed. Zero-point motion and the entropy of vibrations are left out."]}, "run_times": {"this_property": ["Choice of a supercell: 3 s on 16 vCPUs (AMD EPYC).", "r²SCAN single point, 12 runs (spin-polarised): from 17 s (10 atoms, 2,048 k-points) to 5.8 min (80 atoms, 256 k-points) on 16 vCPUs (AMD EPYC), summing to 17 min.", "r²SCAN relaxation in a fixed cell, 8 runs (80 atoms, 3×3×3 k-mesh, spin-polarised): from 32 s (5 steps) to 2.5 min (12 steps) on 16 vCPUs (AMD EPYC), summing to 11 min.", "r²SCAN relaxation in a fixed cell (80 atoms, 3×3×3 k-mesh, spin-polarised, 13 steps): 26 min on 16 vCPUs (AMD EPYC).", "Together these used 14 vCPU-hours.", "Its runs, timed or not, include those on the perfect crystal, but not any shared ones behind its elements' energies and its competing phases."]}}